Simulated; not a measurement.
{"formula": "PdPt3Ga", "space_group": "Cmcm", "property": "electric field gradients and quadrupole couplings", "method": {"name": "r²SCAN", "program": "our DFT code", "known_error": "These runs use's own PAW data, which differ from the ground state's."}, "notes": ["The gradients are for atoms at rest. Vzz is the tensor's principal value of largest size. A coupling is the size of eQVzz/h, for the isotope's tabulated quadrupole moment Q (Stone, IAEA, INDC(NDS)-0833, 2021). A site's number counts its element's sites in the structure's order.", "Spin–orbit coupling is left out, which can move the gradients at and beside Pt. In our tests it moved some heavy elements' by next to nothing, and Bi's in Bi₂Se₃ by over half."], "caution": "Some of these results are doubtful; see the notes after them.", "values": {"sites": {"Pd": {"Vzz_1e21_V_per_m2": -4.35, "asymmetry": 0.57, "isotope": "105Pd", "quadrupole_coupling_size_MHz": 69.4, "highest_NQR_line_MHz": 19.7}, "Pt1": {"Vzz_1e21_V_per_m2": -5.13, "asymmetry": 0.2, "Vzz_axis": "along a"}, "Pt2": {"Vzz_1e21_V_per_m2": 10.2, "asymmetry": 0.19, "Vzz_axis": "along b"}, "Pt3": {"Vzz_1e21_V_per_m2": -5.67, "asymmetry": 0.68, "Vzz_axis": "along c"}, "Ga": {"Vzz_1e21_V_per_m2": 2.46, "asymmetry": 0.27, "isotope": "69Ga", "quadrupole_coupling_size_MHz": 10.2, "highest_NQR_line_MHz": 5.15}}}, "structure": {"cell": {"a": 4.012, "b": 19.141, "c": 3.888}, "sites": [["Pd", "4c", 0, 0.1516, 0.25], ["Pt", "4c", 0, 0.5545, 0.25], ["Pt", "4c", 0, 0.7477, 0.25], ["Pt", "4c", 0, 0.9492, 0.25], ["Ga", "4c", 0, 0.3512, 0.25]], "relaxed_in": "r²SCAN", "starting_structure": "a calculated one from the Alexandria database"}, "ground_state": {"method": "r²SCAN", "program": "our DFT code", "energy_above_hull_meV_per_atom": 38, "magnetic_order": "none"}, "notes_on_the_results": {"notes": ["By Löwdin's projections in our DFT code, Pt1's d orbitals hold 9.01 electrons, and dxy + dx²−y² − (dxz + dyz)/2 − dz² is +0.03, with z along the axis of Vzz; Pt2's d orbitals hold 9.04 electrons, and dxy + dx²−y² − (dxz + dyz)/2 − dz² is −0.06, with z along the axis of Vzz; Pt3's d orbitals hold 8.98 electrons, and dxy + dx²−y² − (dxz + dyz)/2 − dz² is +0.04, with z along the axis of Vzz. These counts move charge from anions to cations, so they compare only between sites with like neighbours, and to about 0.03 electron. A positive imbalance makes Vzz more positive, but uneven p orbitals, which aren't counted, often outweigh it.", "The gradient at Pd, Pt1, Pt2 and Pt3 is what is left of large parts that cancel. In our repeats of gradients over 0.3 × 10²¹ V/m² that passed our other checks, our DFT code's and VASP's sizes differed by over a quarter at 3 of 36 sites of Pd.", "At Pd and Ga, a coarser mesh of k-points may change the gradient by up to a quarter, or by 0.04 × 10²¹ V/m² where it is small.", "We haven't compared a gradient at Pt1, Pt2 and Pt3 with measurement, so the known error doesn't cover it."]}, "run_times": {"this_property": ["Our DFT code, r²SCAN single point with electric field gradients (10 atoms, 2,700 k-points): 53 s on 16 vCPUs (Intel Xeon).", "Our DFT code, r²SCAN single point with electric field gradients on a coarser k-mesh as a check (10 atoms, 1,404 k-points): 98 s on 4 vCPUs (Intel Xeon).", "Our DFT code, r²SCAN single point (10 atoms, 640 k-points): 28 s on 4 vCPUs (AMD EPYC).", "Together these used 23 vCPU-minutes."]}}